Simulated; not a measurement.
{"formula": "Ba2SnS4", "space_group": "Ama2", "property": "spin–orbit splittings at the band edges", "method": {"name": "r²SCAN with spin–orbit coupling", "program": "dft", "known_error": "In our tests on 11 semiconductors with no atom heavier than tellurium, r²SCAN's split-off energies were typically 5% under the measured ones (in Carrier and Wei, arXiv:cond-mat/0403409), while its gaps are usually too narrow, and its spin splittings have had only one test against measurement (Sakano et al., arXiv:1205.3005)."}, "notes": ["The bands, and so the gap, were made self-consistent with spin–orbit coupling, with no atom moved.", "The remaining notes are on the crystal's structure and ground state.", "The gap in r²SCAN+rVV10 is typically 20 to 30% too narrow, by our tests."], "caution": "The crystal's structure or ground state is in some doubt; see the notes after the results.", "structure": {"cell": {"a": 10.34, "b": 10.694, "c": 7.582}, "sites": [["Ba", "4a", 0, 0, 0], ["Ba", "4b", 0.25, 0.1885, 0.4589], ["Sn", "4b", 0.25, 0.2795, 0.9715], ["S", "4b", 0.25, 0.0791, 0.8226], ["S", "4b", 0.25, 0.4335, 0.7413], ["S", "8c", 0.0591, 0.2819, 0.1529]], "relaxed_in": "r²SCAN+rVV10", "starting_structure": "a calculated one from the Open Quantum Materials Database"}, "values": {"r²SCAN_gap_without_the_coupling_eV": 3.0, "r²SCAN_gap_with_the_coupling_eV": 2.98, "valence_top_at": "Γ", "conduction_bottom_at": "Γ", "valence_split_off_energy_eV": 0.11, "valence_spin_splitting_meV": 0, "valence_spin_splitting_coefficient_α_eV_Å": 0.12, "conduction_spin_splitting_meV": 0, "conduction_spin_splitting_coefficient_α_eV_Å": "under 0.05"}, "ground_state": {"method": "r²SCAN+rVV10", "program": "dft", "energy_above_hull_meV_per_atom": 13, "magnetic_order": "none"}, "notes_on_the_results": {"notes": ["Without the coupling, the valence edge at Γ has three levels within 70 meV. With it, the second pair of levels there lies 60 meV lower than the first, and the third 155 meV lower. That fits one threefold level which the crystal field has split, with a split-off energy of 113 meV, though the levels' orbitals weren't examined.", "Without the coupling, the conduction edge isn't a threefold level that lies clear of the other bands, so it gets no split-off energy.", "Spins at the valence edge: the band's two branches lie within 1 meV of each other. Near Γ they part by 2αk, with a linear coefficient α of 0.12 eV Å along [1 0 0] and next to nothing across it. The spins keep mostly to one axis, along [0 1 0]. Their component along it makes up 100% of their squared length, with each direction of k weighted by its splitting squared. Rashba's pattern makes up 55% of the spins' squared length, with the same weights.", "Spins at the conduction edge: the band's two branches lie within 1 meV of each other. Near Γ they have no splitting that is linear in k, or one with a coefficient under 0.05 eV Å. The fit gives about 0.007, which is too small to be resolved here.", "The remaining notes are on the crystal's structure and ground state.", "The crystal lies 13 meV per atom above another structure of this formula, one from the Materials Project in space group P2_1/c."]}, "run_times": {"this_property": ["r²SCAN single point, 2 runs (14 atoms): 12 s (32 k-points) and 21 s (96 k-points) on 4 vCPUs (AMD EPYC).", "r²SCAN single point with band energies (14 atoms, 32 k-points, bands at 54 k-points): 12 s on 16 vCPUs (AMD EPYC).", "r²SCAN single point with band energies (14 atoms, 32 k-points, bands at 4 k-points): 13 s on 4 vCPUs (AMD EPYC).", "r²SCAN+SOC single point with band energies (14 atoms, 32 k-points, with a search for the band edges over many further k-points): 63 s on 16 vCPUs (AMD EPYC).", "Together these used 23 vCPU-minutes."]}}